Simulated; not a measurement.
{"formula": "Li3TiV2O6", "space_group": "P-1", "property": "altermagnetism and spin splitting", "method": {"name": "r²SCAN+U (U = 1.4 eV on Ti and 1 eV on V)", "program": "dft", "known_error": "Its classing of a given order agreed with a second analysis for all 137 antiferromagnets in our tests, so it is as sure as the calculated order and structure."}, "notes": ["The remaining notes are on the crystal's structure and ground state.", "The crystal's structure is within 0.1 Å of space group C2/m.", "In our tests on oxides, the gap in r²SCAN with a U missed measured ones by 0.5 eV on average, and was about as often too wide as too narrow.", "r²SCAN+U can choose the wrong magnetic order, or give one to a crystal that really has none.", "With a U, an order of the d orbitals can distort a crystal far more than it really does."], "caution": "The crystal's structure or ground state is in some doubt; see the notes after the results.", "structure": {"cell": {"a": 2.943, "b": 5.972, "c": 6.548, "alpha": 75.39, "beta": 77.04, "gamma": 89.36}, "sites": [["Li", "1a", 0, 0, 0], ["Li", "2i", 0.3283, 0.6672, 0.3393], ["Ti", "1c", 0, 0.5, 0], ["V", "2i", 0.3409, 0.1552, 0.344], ["O", "2i", 0.1451, 0.5889, 0.6838], ["O", "2i", 0.1638, 0.0813, 0.6691], ["O", "2i", 0.4986, 0.2729, 0.0055]], "relaxed_in": "r²SCAN+U (U = 1.4 eV on Ti and 1 eV on V)", "starting_structure": "a calculated one from the Materials Project"}, "values": {"is_altermagnet": false, "largest_spin_moment_within_a_sphere_μB": 1.73}, "ground_state": {"method": "r²SCAN+U", "program": "dft", "energy_above_hull_meV_per_atom": 11, "magnetic_order": "antiferromagnetic"}, "notes_on_the_results": {"notes": ["In the calculated order, spins are parallel out to 2.72 Å, and opposed in all of the V–V pairs at 2.82 Å and in all at 2.94 Å. The real crystal's pattern can be another.", "It isn't an altermagnet, since a translation takes one spin's atoms to the other's, which makes the two spins' bands the same at every k-point. None of the orders that were searched is one.", "The remaining notes are on the crystal's structure and ground state.", "The crystal's relaxation began in space group Cm with 12 atoms in the primitive cell, and didn't keep that symmetry.", "Against the structure on which the magnetic orders were first compared, the lowest one's relaxation strains the crystal by up to 2.9% and shifts atoms by up to 0.11 Å."]}}